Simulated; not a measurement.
{"formula": "TaW", "space_group": "Imma", "property": "electric field gradients and quadrupole couplings", "method": {"name": "r²SCAN", "program": "dft", "known_error": "In our tests on 74 crystals, 83 quadrupole couplings of various elements lay typically 10% from the measured ones, and within 25% four times in five, though small ones can be far off."}, "notes": ["The gradients are for atoms at rest. Vzz is the tensor's principal value of largest size. A coupling is the size of eQVzz/h, for the isotope's tabulated quadrupole moment Q (Stone, IAEA, INDC(NDS)-0833, 2021).", "Spin–orbit coupling is left out, which can move the gradients at and beside Ta and W. In our tests it moved some heavy elements' by next to nothing, and Bi's in Bi₂Se₃ by over half.", "We haven't compared a gradient at W with measurement, so the known error doesn't cover it."], "caution": "Some of these results are doubtful; see the notes after them.", "values": {"sites": {"Ta": {"Vzz_1e21_V_per_m2": -5.13, "asymmetry": 0.01, "Vzz_axis": "along b", "isotope": "181Ta", "quadrupole_coupling_size_MHz": 393, "highest_NQR_line_MHz": 84.3}, "W": {"Vzz_1e21_V_per_m2": 4.33, "asymmetry": 0.07}}}, "structure": {"cell": {"a": 3.219, "b": 4.527, "c": 9.244}, "sites": [["Ta", "4e", 0, 0.25, 0.12], ["W", "4e", 0, 0.25, 0.6306]], "relaxed_in": "r²SCAN", "starting_structure": "a calculated one from the Open Quantum Materials Database"}, "ground_state": {"method": "r²SCAN", "program": "dft", "energy_above_hull_meV_per_atom": 0, "magnetic_order": "none"}, "notes_on_the_results": {"notes": ["By Löwdin's projections, Ta's d orbitals hold 4.08 electrons, and dxy + dx²−y² − (dxz + dyz)/2 − dz² is −0.05, with z along the axis of Vzz. These counts move charge from anions to cations, so they compare only between sites with like neighbours, and to about 0.03 electron. A positive imbalance makes Vzz more positive, but uneven p orbitals, which aren't counted, often outweigh it.", "At W, a coarser mesh of k-points may change the gradient by up to a quarter, or by 0.04 × 10²¹ V/m² where it is small."]}, "run_times": {"this_property": ["r²SCAN single point with electric field gradients, 2 runs (4 atoms): 5 s (6,000 k-points) and 14 s (15,552 k-points) on 16 vCPUs (AMD EPYC).", "r²SCAN single point (4 atoms, 3,087 k-points): 18 s on 4 vCPUs (AMD EPYC).", "Together these used 6.3 vCPU-minutes."]}}